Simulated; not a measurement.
{"formula": "Tl3TmBi2Se6", "space_group": "C2/m", "property": "band gap", "method": {"name": "HSE06, without phonons or spin–orbit coupling", "program": "Our DFT code (and our DFT code for the ground state's spin–orbit coupling)", "known_error": "We have no test on a narrow gap among heavy atoms with 4f electrons in the core, and in our tests on 56 compounds of Tl, Pb or Bi, HSE06 without spin–orbit coupling missed the measured gap by 0.5 eV on average, and was usually too wide."}, "notes": ["Real 4f levels can lie within the gap, and absorb light below it.", "Coordinates of k are in the reciprocal axes of the conventional cell.", "The remaining notes are on the crystal's structure and ground state.", "Tm is calculated as trivalent, with its 4f electrons held in the core, so their moment and levels are left out. Its PAW file is pslibrary's, regenerated with an added f projector that was set by agreement with VASP.", "Tm's empty 4f level may really lie below the conduction band, and narrow the gap.", "The ground state's two gaps alone don't show whether spin–orbit coupling has inverted the bands."], "caution": "Some of these results are doubtful; see the notes after them.", "structure": {"cell": {"a": 7.268, "b": 12.589, "c": 7.971, "beta": 107.68}, "sites": [["Tl", "2a", 0, 0, 0], ["Tl", "4g", 0, 0.3315, 0], ["Tm", "2d", 0, 0.5, 0.5], ["Bi", "4h", 0, 0.1664, 0.5], ["Se", "4i", 0.2487, 0, 0.7125], ["Se", "8j", 0.2315, 0.3388, 0.7115]], "relaxed_in": "r²SCAN+rVV10", "starting_structure": "a calculated one from the Alexandria database"}, "values": {"band_gap_eV": 1.18, "gap_type": "indirect", "valence_top_at": "zone-boundary point k = (0, 0, 0.5)", "conduction_bottom_at": "zone-boundary point k = (0, 1, 0)", "least_direct_gap_eV": 1.61, "least_direct_gap_at": "zone-boundary point k = (0, 1, 0)", "band_gap_with_spin_orbit_eV": null}, "ground_state": {"method": "r²SCAN+rVV10", "program": "Our DFT code, and our DFT code for spin–orbit coupling", "energy_above_hull_meV_per_atom": 2, "band_gap_eV": 0.95, "band_gap_with_spin_orbit_eV": 0.53, "magnetic_order_without_4f_moments": "none"}, "notes_on_the_results": {"notes": ["The gap with spin–orbit coupling isn't calculated in HSE06, since the build that ran it can't add the coupling with 4f electrons in the core. The change that the coupling makes in the ground state's gap can't stand in for HSE06's, since that gap is closed or may be inverted.", "Spin–orbit coupling, which is left out, may narrow this gap, or close or invert one so narrow.", "The remaining notes are on the crystal's structure and ground state.", "The earlier builds can't add it with PAW files that hold 4f electrons in the core. The two runs' gaps are 0.53 eV with the coupling and 0.95 eV without it."]}, "run_times": {"this_property": ["Our DFT code, HSE06 single point with band energies (12 atoms, 45 k-points, bands at 6 k-points): 8.4 min on 16 vCPUs (Intel Xeon)."]}}